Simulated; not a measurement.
{"formula": "K4HF3", "space_group": "Pm-3m", "property": "effective masses", "method": {"name": "r²SCAN without spin–orbit coupling or phonons, as the bare bands' conductivity masses, averaged over each edge's carriers at 300 K", "program": "The DFT code and BoltzTraP2 26.3.1", "known_error": "In our tests against HSE06 with spin–orbit coupling, r²SCAN's mean masses were 8% off for the electrons of 12 semiconductors and 13% off for the holes of nine, which were mostly too light."}, "notes": ["The distance to the next band is the least at one k-point, among the states within 0.1 eV of the edge.", "The remaining notes are on the crystal's structure and ground state.", "The gap in r²SCAN is typically 20 to 30% too narrow, by our tests."], "structure": {"cell": {"a": 5.374}, "sites": [["K", "1a", 0, 0, 0], ["K", "3c", 0, 0.5, 0.5], ["H", "1b", 0.5, 0.5, 0.5], ["F", "3d", 0.5, 0, 0]], "relaxed_in": "r²SCAN", "starting_structure": "a calculated one from the Alexandria database"}, "values": {"electron_mass_mₑ": 1.0, "electron_density_of_states_mass_mₑ": 0.98, "effective_density_of_conduction_states_at_300_K_per_cm3": 2.4e+19, "conduction_bottom_at": "Γ", "distance_to_the_next_conduction_band_eV": 1.08, "hole_mass_mₑ": 1.4, "hole_density_of_states_mass_mₑ": 1.3, "effective_density_of_valence_states_at_300_K_per_cm3": 3.8e+19, "valence_top_at": "R", "distance_to_the_next_valence_band_eV": "over 3"}, "ground_state": {"method": "r²SCAN", "program": "dft", "energy_above_hull_meV_per_atom": 6, "magnetic_order": "none"}, "notes_on_the_results": {"notes": ["Holes, whose edge lies at R: 1.39 mₑ in all directions. Their density-of-states mass, with all bands and valleys, is 1.33 mₑ. At the edge's own wavevector, the next band lies 3.28 eV lower. Among the states within 0.1 eV of the edge, that vertical distance falls to about 3.13 eV."]}, "run_times": {"this_property": ["r²SCAN single point with band energies, 3 runs (8 atoms, 54 k-points): from 8 s (bands at 29 k-points) to 11 s (bands at 93 k-points) on 4 vCPUs (Intel Xeon), summing to 28 s.", "r²SCAN single point with band energies, 2 runs (8 atoms, 54 k-points, bands at 320 k-points): 5 to 6 s each on 16 vCPUs (AMD EPYC).", "BoltzTraP2, band interpolation and Boltzmann transport (8 atoms, 2 bands, 110 irreducible k-points): 4 s on 4 vCPUs (AMD EPYC).", "Together these used 5.1 vCPU-minutes."]}}